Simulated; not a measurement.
{"formula": "SrFeP", "space_group": "P4/nmm", "property": "relaxed structure and formation energy", "method": {"name": "r²SCAN+rVV10", "program": "dft", "known_error": "On layered crystals in our tests, it missed measured formation enthalpies by 0.08 eV per atom and volumes by 1.9% on average. Its competing phases and elements may have used any of our builds. Put on one zero, their energies agreed within 0.13 meV per atom in nine of ten, but about one magnetic run in fifty ended in another state."}, "notes": ["A learned potential took the relaxation's first steps, and DFT finished it. No distortion of lower symmetry was looked for, except any that an order of spins or orbitals brings, so the crystal may be unstable against one.", "The hull is built from a list of measured and predicted phases of these elements, in the same method. Most of those were relaxed by a learned potential and then loosely by DFT, which in a few left the potential's cell as it was.", "In our tests the cohesive energies of 22 transition metals missed by 0.4 eV per atom on average, and a compound carries its elements' errors in proportion.", "The states at the Fermi level are averaged over about 0.1 eV.", "Our list of phases has no other structure of this formula, so none was compared.", "r²SCAN puts the magnetic metals Cr, Fe and Co too low in energy beside many of their compounds, so one that has been made can seem unstable, most of all where that element is among its competing phases. In our tests, the formation energies of CoSb, Co₂P, Zr₂Co, HfCo₂, FeGe, FeSi and Cr₃Si lay about 0.1 to 0.2 eV per atom above measured ones, but those of Pt's alloys with Cr or Fe (CrPt₃, FePt, FePt₃ and Fe₃Pt) lay about as far below.", "In square sheets of Fe in tetrahedra, r²SCAN gives moments that are too large, and often a gap. Real crystals with such sheets are mostly metals, with smaller moments or, as in FeSe and LiFeAs, no magnetic order.", "r²SCAN+rVV10 can give a metal moments that are too large, or that the real one lacks, and can choose the wrong order."], "caution": "Some of these results are doubtful; see the notes after them.", "structure": {"origin_choice": 2, "cell": {"a": 3.847, "c": 9.162}, "sites": [["Sr", "2c", 0.25, 0.25, 0.2996], ["Fe", "2a", 0.75, 0.25, 0], ["P", "2c", 0.25, 0.25, 0.8617]], "relaxed_in": "r²SCAN+rVV10", "before_relaxation": {"source": "a calculated one from the Alexandria database", "space_group": "P4/nmm", "origin_choice": 2, "cell": {"a": 3.82, "c": 9.036}, "sites": [["Sr", "2c", 0.25, 0.25, 0.2978], ["Fe", "2a", 0.75, 0.25, 0], ["P", "2c", 0.25, 0.25, 0.8753]]}}, "values": {"formation_energy_eV_per_atom": -0.735, "energy_above_hull_meV_per_atom": 136, "cohesive_energy_eV_per_atom": 4.21, "band_gap_eV": 0.0, "states_at_fermi_level_per_eV_per_atom": 0.46, "unenhanced_sommerfeld_coefficient_mJ_per_K2_per_mol_of_atoms": 1.09, "density_g_per_cm3": 4.27, "volume_Å3_per_atom": 22.6, "magnetic_order": "antiferromagnetic", "kind_of_order_is_decided_in_this_method": true, "net_moment_μB_per_formula_unit": 0.0, "dimensions_of_bonding": 2, "is_polar": false, "nearest_neighbours_Å": {"Fe–P": 2.3, "Sr–P": 3.1}, "neighbours": {"Sr": "4 P at 3.10 Å [SrP₄, all to one side, with angles of 77 and 123°]", "Fe": "4 P at 2.30 Å and 4 Fe at 2.72 Å [FeP₄ tetrahedron]", "P": "4 Fe at 2.30 Å and 4 Sr at 3.10 Å [PFe₄Sr₄ square antiprism]"}, "shortest_distances_of_other_pairs_Å": {"Sr–Fe": 3.35, "Sr–Sr": 3.85}, "lowest_mixture_of_other_formulas": [{"formula": "Sr5P4", "space_group": "Cmce", "share_of_atoms": 0.5, "formation_energy_eV_per_atom": -1.302, "structure_is_by_analogy": true}, {"formula": "SrFe2P2", "space_group": "I4/mmm", "share_of_atoms": 0.278, "formation_energy_eV_per_atom": -0.795, "structure_is_from": "the Materials Project"}, {"formula": "Fe", "share_of_atoms": 0.222}], "energy_above_that_mixture_meV_per_atom": 136}, "notes_on_the_results": {"notes": ["Through its 4 P, Sr shares edges with 4 Sr and 4 Fe, and corners with 4 Sr (Sr–P–Sr 123°) and 8 Fe. Through its 4 P, Fe shares edges with 4 Sr and 4 Fe, and corners with 8 Sr and 4 Fe (Fe–P–Fe 113°).", "The strongest bonds, judged by their lengths, form layers, and the shortest contact between those is Sr–Sr at 4.57 Å.", "The formation energy is relative to fcc Sr (ferromagnetic in r²SCAN+rVV10, unlike the real metal; the moments lower that metal by about 8 meV per Sr atom), ferromagnetic bcc Fe and black P (measured enthalpies usually start from red P or else from white P, which lies higher).", "In its magnetic order, a distortion strains the crystal by up to 1.2%, which is averaged out in the structure that is given."]}, "run_times": {"relaxation_and_ground_state": ["The learned potential PET-OMat, first guess at the structure, which DFT may not use (6 atoms): 10 s on 4 vCPUs (AMD EPYC).", "r²SCAN+rVV10 single point, 15 runs (6 atoms): from 7 s (384 k-points, light settings) to 17 s (294 k-points, spin-polarised, light settings) on 4 vCPUs (AMD EPYC), summing to 2.8 min.", "r²SCAN+rVV10 single point, 18 runs (light settings): from 7 s (12 atoms, 192 k-points, spin-polarised) to 26 s (24 atoms, 128 k-points, spin-polarised) on 16 vCPUs (AMD EPYC), summing to 3.9 min.", "r²SCAN+rVV10 relaxation (6 atoms, 294 k-points, 6 steps): 12 s on 4 vCPUs (AMD EPYC).", "r²SCAN+rVV10 relaxation, 11 runs: from 8 s (6 atoms, 648 k-points, 4 steps) to 71 s (24 atoms, 81 k-points, spin-polarised, 8 steps) on 16 vCPUs (AMD EPYC), summing to 5.0 min.", "r²SCAN+rVV10 single point with band energies (12 atoms, 336 k-points, bands at 167 k-points, spin-polarised): 28 s on 16 vCPUs (AMD EPYC).", "Together these used 2.7 vCPU-hours."]}}